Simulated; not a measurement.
{"formula": "Ag2TeSe2", "space_group": "C2/m", "property": "orbital make-up of the electronic states", "method": {"name": "r²SCAN+rVV10, with Löwdin's projections of the states", "program": "our DFT code", "known_error": "In our tests on 61 crystals, our DFT code and VASP agreed within 0.05 eV on a centre and 1 point on a share nine times in ten, but another choice of orbitals often changes a share by 10 to 60% of itself, and typically moves a centre by 0.1 eV, or by 0.3 for an early metal's d and 0.7 for a metal's p."}, "notes": ["Our DFT code projects the states on free atoms' orbitals, made orthogonal by Löwdin's method, and our own script averages over energy, so counts and shares are approximate.", "A shell's centre is the mean energy of the middle 80% of its filled states, over all its element's atoms, and its marks are the means around their 10% and 90% points. Its count includes its share of the bonds, so a formally empty shell has one too.", "Energies are from the Fermi level, and states are counted down to −12 eV, or −17 for Te 5s, Te 5p and Se 4p. A shell may have gaps between its marks, so its centre is a mean and needn't be a level. Weight in a distant band can pull a mark far out, and the centre too.", "Densities of states are of both spins, and are converged to about 5%, except beside narrow peaks and in dips. Those at the Fermi level are averaged over about 0.1 eV, so beside a steep edge they take in its tail.", "The rest of the states lies in shells that aren't named, such as most elements' outer s, or in no orbital, as between the atoms. Most metals' empty p shells aren't projected on, so their neighbours' counts and shares take in part of that weight.", "These states are calculated without spin–orbit coupling, which would split Se 4p and Te 5p."], "values": {"filled_shells": {"Ag 4d": {"electrons_per_atom": 9.8, "centre_eV": -4.39, "lower_mark_eV": -5.5, "upper_mark_eV": -3.0}, "Te 5s": {"electrons_per_atom": 2.0, "centre_eV": -11.07, "lower_mark_eV": -14.3, "upper_mark_eV": -5.3}, "Te 5p": {"electrons_per_atom": 3.8, "centre_eV": -3.07, "lower_mark_eV": -7.7, "upper_mark_eV": -0.7}, "Se 4p": {"electrons_per_atom": 4.6, "centre_eV": -3.6, "lower_mark_eV": -6.3, "upper_mark_eV": -1.0}}, "states_at_the_fermi_level_per_eV_per_atom": 0.21, "mean_states_per_eV_per_atom_in_ranges_from_the_fermi_level": {"−1.5 to 0 eV": 0.49, "−0.3 to 0 eV": 0.2, "0 to 0.3 eV": 0.23, "0 to 1.5 eV": 0.28}, "shares_at_the_fermi_level_percent": {"Te 5p": 42, "Se 4p": 29, "Ag 4d": 7, "Te 5s": 1, "the rest": 21}, "states_at_the_fermi_level_per_eV_per_atom_of_its_element": {"Ag 4d": 0.036, "Te 5s": 0.007, "Te 5p": 0.45, "Se 4p": 0.15}}, "structure": {"cell": {"a": 8.122, "b": 3.854, "c": 7.768, "beta": 99.73}, "sites": [["Ag", "4i", 0.1648, 0, 0.5956], ["Te", "2a", 0, 0, 0], ["Se", "4i", 0.4789, 0, 0.732]], "relaxed_in": "r²SCAN+rVV10", "starting_structure": "a calculated one from the Alexandria database"}, "ground_state": {"method": "r²SCAN+rVV10", "program": "our DFT code", "energy_above_hull_meV_per_atom": 86, "magnetic_order": "none"}, "notes_on_the_results": {"notes": ["Within 1.5 eV of the Fermi level the density of states, per eV and atom and averaged over about 0.1 eV, is highest (0.82) at −1.10 eV. Within 1.5 eV of the Fermi level it is lowest (0.19) at +1.40 eV."]}, "run_times": {"this_property": ["Our DFT code, r²SCAN+rVV10 single point with density of states (5 atoms, 500 k-points, 3,249-point k-mesh for the density of states): 26 s on 16 vCPUs (AMD EPYC)."]}}